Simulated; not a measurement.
{"formula": "NaC2O3N2H3", "space_group": "P2_1/m", "property": "electric field gradients and quadrupole couplings", "method": {"name": "r²SCAN", "program": "dft", "known_error": "In our tests on 74 crystals, 83 quadrupole couplings of various elements lay typically 10% from the measured ones, and within 25% four times in five, though small ones can be far off."}, "notes": ["The gradients are for atoms at rest. Vzz is the tensor's principal value of largest size. A coupling is the size of eQVzz/h, for the isotope's tabulated quadrupole moment Q (Stone, IAEA, INDC(NDS)-0833, 2021). A site's number counts its element's sites in the structure's order.", "Our tests had no ²H, and no ¹⁴N in a molecule. Where water or a CH₃, NH₃ or NH₄ group turns, a measured coupling is an average, and can be far smaller.", "The remaining notes are on the crystal's structure and ground state.", "The gap in r²SCAN is typically 20 to 30% too narrow, by our tests."], "caution": "Some of these results are doubtful; see the notes after them.", "values": {"sites": {"Na": {"Vzz_1e21_V_per_m2": -0.48, "asymmetry": 0.5, "Vzz_axis": "at 42° to its shortest bond (to O)", "isotope": "23Na", "quadrupole_coupling_size_MHz": 1.21, "highest_NQR_line_MHz": 0.627}, "C1": {"Vzz_1e21_V_per_m2": 2.62, "asymmetry": 0.59}, "C2": {"Vzz_1e21_V_per_m2": 2.13, "asymmetry": 0.65}, "O1": {"Vzz_1e21_V_per_m2": 23.2, "asymmetry": 0.52, "isotope": "17O", "quadrupole_coupling_size_MHz": 14.4, "highest_NQR_line_MHz": 4.11}, "O2": {"Vzz_1e21_V_per_m2": 20.0, "asymmetry": 0.61, "isotope": "17O", "quadrupole_coupling_size_MHz": 12.4, "highest_NQR_line_MHz": 3.49}, "O3": {"Vzz_1e21_V_per_m2": 23.5, "asymmetry": 0.35, "isotope": "17O", "quadrupole_coupling_size_MHz": 14.5, "highest_NQR_line_MHz": 4.26}, "N1": {"Vzz_1e21_V_per_m2": 9.66, "asymmetry": 0.98, "isotope": "14N", "quadrupole_coupling_size_MHz": 4.77, "highest_NQR_line_MHz": 4.75}, "N2": {"Vzz_1e21_V_per_m2": 4.18, "asymmetry": 0.26, "isotope": "14N", "quadrupole_coupling_size_MHz": 2.07, "highest_NQR_line_MHz": 1.69}, "H1": {"Vzz_1e21_V_per_m2": 2.77, "asymmetry": 0.07, "isotope": "2H", "quadrupole_coupling_size_MHz": 0.192, "highest_NQR_line_MHz": 0.147}, "H2": {"Vzz_1e21_V_per_m2": 2.8, "asymmetry": 0.23, "isotope": "2H", "quadrupole_coupling_size_MHz": 0.193, "highest_NQR_line_MHz": 0.156}, "H3": {"Vzz_1e21_V_per_m2": 2.9, "asymmetry": 0.12, "isotope": "2H", "quadrupole_coupling_size_MHz": 0.2, "highest_NQR_line_MHz": 0.156}}}, "structure": {"cell": {"a": 4.983, "b": 6.316, "c": 7.29, "beta": 107.07}, "sites": [["Na", "2a", 0, 0, 0], ["C", "2e", 0.2262, 0.25, 0.44], ["C", "2e", 0.4515, 0.25, 0.6116], ["O", "2e", 0.1673, 0.25, 0.809], ["O", "2e", 0.5348, 0.25, 0.2719], ["O", "2e", 0.6276, 0.25, 0.935], ["N", "2e", 0.2541, 0.25, 0.2685], ["N", "2e", 0.4093, 0.25, 0.7826], ["H", "2e", 0.011, 0.25, 0.4447], ["H", "2e", 0.5339, 0.25, 0.1355], ["H", "2e", 0.6684, 0.25, 0.6138]], "relaxed_in": "r²SCAN", "starting_structure": "a measured one from the Crystallography Open Database"}, "ground_state": {"method": "r²SCAN", "program": "dft", "energy_above_hull_meV_per_atom": 579, "magnetic_order": "none"}, "notes_on_the_results": {"notes": ["Where the asymmetry is near 1, Vzz's sign and axis say little."]}, "run_times": {"this_property": ["r²SCAN single point with electric field gradients (22 atoms, 180 k-points): 6 s on 16 vCPUs (AMD EPYC)."]}}